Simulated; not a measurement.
{"formula": "C5H6CoO4", "space_group": "P2/c", "property": "electric field gradients and quadrupole couplings", "method": {"name": "r²SCAN+rVV10", "program": "dft", "known_error": "In our tests on 74 crystals, none a known magnet or with a U, 83 quadrupole couplings lay typically 10% from the measured ones, but small ones can be far off, and in four salts with nearly degenerate d orbitals Fe's Mössbauer splittings were mostly 1.6 to 3 times too large."}, "notes": ["The gradients are for atoms at rest. Vzz is the tensor's principal value of largest size. A coupling is the size of eQVzz/h, for the isotope's tabulated quadrupole moment Q (Stone, IAEA, INDC(NDS)-0833, 2021). A site's number counts its element's sites in the structure's order.", "The gradients are those of the magnetic state, whose order, uneven filling of the orbitals or slight distortion can give a site a gradient or an asymmetry that the structure's symmetry forbids. Where it makes a site's atoms differ, the largest is given. An NQR line leaves out the hyperfine field of that order, which would split it.", "Our tests had no ²H. Where water or a CH₃, NH₃ or NH₄ group turns, a measured coupling is an average, and can be far smaller.", "The remaining notes are on the crystal's structure and ground state.", "Without a U, the gap in r²SCAN+rVV10 of a compound with moments on an open d shell can be several times too narrow.", "r²SCAN+rVV10 can choose the wrong magnetic order, or give one to a crystal that really has none."], "caution": "Some of these results are doubtful; see the notes after them.", "structure": {"cell": {"a": 13.595, "b": 4.726, "c": 9.074, "beta": 88.82}, "sites": [["Co", "4g", 0.2525, 0.0268, -0.0044], ["H", "4g", 0.0364, 0.3776, 0.1686], ["H", "4g", 0.0433, 0.1641, 0.9071], ["H", "4g", 0.1236, 0.4517, 0.8947], ["H", "4g", 0.386, 0.2596, 0.2391], ["H", "4g", 0.47, 0.246, 0.0931], ["H", "4g", 0.4586, 0.2803, 0.8247], ["C", "2e", 0, 0.5151, 0.25], ["C", "2f", 0.5, 0.58, 0.25], ["C", "4g", 0.0776, 0.3119, 0.8286], ["C", "4g", 0.1464, 0.1436, 0.7311], ["C", "4g", 0.3583, 0.448, 0.5707], ["C", "4g", 0.4296, 0.3947, 0.1645], ["O", "4g", 0.1348, 0.1365, 0.5932], ["O", "4g", 0.2175, 0.0088, 0.7872], ["O", "4g", 0.2878, 0.424, 0.0101], ["O", "4g", 0.3692, 0.1841, 0.5536]], "relaxed_in": "r²SCAN+rVV10", "starting_structure": "a measured one from the Crystallography Open Database"}, "values": {"sites": {"Co": {"Vzz_1e21_V_per_m2": 4.66, "asymmetry": 0.42, "Vzz_axis": "at 60° to its shortest bond (to O)", "isotope": "59Co", "quadrupole_coupling_size_MHz": 47.3, "highest_NQR_line_MHz": 9.95}, "H1": {"Vzz_1e21_V_per_m2": 2.73, "asymmetry": 0.04, "isotope": "2H", "quadrupole_coupling_size_MHz": 0.189, "highest_NQR_line_MHz": 0.143}, "H2": {"Vzz_1e21_V_per_m2": 2.69, "asymmetry": 0.03, "isotope": "2H", "quadrupole_coupling_size_MHz": 0.186, "highest_NQR_line_MHz": 0.141}, "H3": {"Vzz_1e21_V_per_m2": 2.62, "asymmetry": 0.06, "isotope": "2H", "quadrupole_coupling_size_MHz": 0.181, "highest_NQR_line_MHz": 0.138}, "H4": {"Vzz_1e21_V_per_m2": 2.68, "asymmetry": 0.06, "isotope": "2H", "quadrupole_coupling_size_MHz": 0.186, "highest_NQR_line_MHz": 0.142}, "H5": {"Vzz_1e21_V_per_m2": 2.66, "asymmetry": 0.06, "isotope": "2H", "quadrupole_coupling_size_MHz": 0.184, "highest_NQR_line_MHz": 0.14}, "H6": {"Vzz_1e21_V_per_m2": 2.75, "asymmetry": 0.02, "isotope": "2H", "quadrupole_coupling_size_MHz": 0.19, "highest_NQR_line_MHz": 0.144}, "C1": {"Vzz_1e21_V_per_m2": -0.85, "asymmetry": 0.85}, "C2": {"Vzz_1e21_V_per_m2": -0.69, "asymmetry": 0.86}, "C3": {"Vzz_1e21_V_per_m2": 0.97, "asymmetry": 0.4}, "C4": {"Vzz_1e21_V_per_m2": 4.09, "asymmetry": 0.55}, "C5": {"Vzz_1e21_V_per_m2": 4.07, "asymmetry": 0.56}, "C6": {"Vzz_1e21_V_per_m2": 0.89, "asymmetry": 0.23}, "O1": {"Vzz_1e21_V_per_m2": -9.89, "asymmetry": 0.88, "isotope": "17O", "quadrupole_coupling_size_MHz": 6.12, "highest_NQR_line_MHz": 1.65}, "O2": {"Vzz_1e21_V_per_m2": 10.3, "asymmetry": 0.9, "isotope": "17O", "quadrupole_coupling_size_MHz": 6.37, "highest_NQR_line_MHz": 1.71}, "O3": {"Vzz_1e21_V_per_m2": -10.9, "asymmetry": 0.97, "isotope": "17O", "quadrupole_coupling_size_MHz": 6.73, "highest_NQR_line_MHz": 1.79}, "O4": {"Vzz_1e21_V_per_m2": -10.9, "asymmetry": 0.78, "isotope": "17O", "quadrupole_coupling_size_MHz": 6.76, "highest_NQR_line_MHz": 1.85}}}, "ground_state": {"method": "r²SCAN+rVV10", "program": "dft", "energy_above_hull_meV_per_atom": 121, "magnetic_order": "antiferromagnetic"}, "notes_on_the_results": {"notes": ["By Löwdin's projections, Co's d orbitals hold 7.28 electrons, and dxy + dx²−y² − (dxz + dyz)/2 − dz² is +0.04, with z along the axis of Vzz. These counts move charge from anions to cations, so they compare only between sites with like neighbours, and to about 0.03 electron. A positive imbalance makes Vzz more positive, but uneven p orbitals, which aren't counted, often outweigh it.", "Where the asymmetry is near 1, Vzz's sign and axis say little.", "The remaining notes are on the crystal's structure and ground state.", "Its volume ends 7% smaller than in the measured structure from which it began."]}, "run_times": {"this_property": ["r²SCAN+rVV10 single point with electric field gradients (128 atoms, 36 k-points, spin-polarised): 2.0 min on 16 vCPUs (AMD EPYC).", "r²SCAN+rVV10 single point (128 atoms, 36 k-points, spin-polarised): 3.1 min on 16 vCPUs (AMD EPYC).", "Together these used 82 vCPU-minutes."]}}